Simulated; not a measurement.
{"material": "amorphous Al₅₇Hf₂₄Nb₁₉ oxide", "family": "amorphous high-κ oxides", "design": {"base": "Al", "second": "Hf", "second_percent": 24, "third": "Nb", "third_percent": 19, "fourth": null, "fourth_percent": 0, "nitrogen": 0}, "nominal_atomic_percent": {"Al": 20.28, "Hf": 8.54, "Nb": 6.76, "O": 64.41}, "method": "One cell of this glass, which learned potentials quenched from the melt and DFT then relaxed. One cell's values scatter about the glass's. Springs kept the hot anions from pairing. So fast a quench leaves more disorder than a real glass has, and the composition may really crystallise or unmix. VASP then calculated the cells in r²SCAN+rVV10 at one k-point, without spin. A cell counts as relaxed if no force is over 0.15 eV/Å. A learned potential proposes how the ions follow a strain or a field, and directions in which it slides are pinned. That can leave one cell's modulus a fifth too high. The moduli are Voigt's averages, an upper bound. Neighbours are counted within 1.32 times the cation's usual distance to its three nearest anions, and their means are over the cations. The mean bond length averages each kind of bond's median. The formation energy is from the elements' crystals and molecules, whose runs had their own cutoff and k-meshes, with no correction. The electrons' responses are plain r²SCAN's. The spectrum is of independent electrons on a finer mesh, with the empty bands raised by HSE06's shift. Tauc's line is fitted where α is 30,000 to 200,000 per cm, and no gap is given where it ends well below the cells' lowest transitions. The index is at 633 nm, from ε∞ in a finite field, with that spectrum's dispersion.", "check_against_measurements": {"summary": "Against measurements on dense films and bulk glasses of oxides and oxynitrides, this method's mean error, and its root-mean-square error in a change, were: density 1% low and 5% (45 cases); Young's modulus 18% low and 21% (29 cases); index 1% high and 3% (34 cases); dielectric constant κ 3% low and 37% (76 cases); Tauc gap 13% low and 23% (31 cases, and 1 with no value). Over amorphous materials of all sorts, they were 1% high and 2% for 50 bond lengths, and 1% high and 13% for 53 coordination numbers. No formation energy or thermal conductivity was compared.", "properties": {"density": {"bar": "met", "least_change_taken_as_resolved": "12%"}, "Young's modulus": {"bar": "missed, with an error in a change of 21% (23% among films), against a bar of 11% and 64% for predicting no change", "least_change_taken_as_resolved": "26%"}, "refractive index": {"bar": "missed, with an error in a change of 4.1% among films, against a bar of 3.5% and 19% for predicting no change", "least_change_taken_as_resolved": "7%"}, "dielectric constant κ": {"bar": "missed, with an error in a change of 37% (45% among films), against a bar of 15% and 90% for predicting no change", "least_change_taken_as_resolved": "57%"}, "Tauc gap": {"bar": "missed, with an error in a change of 23%, against a bar of 9% and 39% for predicting no change", "least_change_taken_as_resolved": "26%"}, "mean bond length": {"bar": "missed, with an error in a change of 2.7% among films, against a bar of 2% and 22% for predicting no change", "least_change_taken_as_resolved": "4%"}, "mean coordination number": {"bar": "missed, with an error in a change of 13% (15% among films), against a bar of 10% and 69% for predicting no change", "least_change_taken_as_resolved": "17%"}}}, "atoms_in_the_cell": {"Al": 21, "Hf": 8, "Nb": 7, "O": 65}, "density_g_per_cm3": 5.195, "youngs_modulus_gpa": 129.639, "mean_coordination": 5.278, "mean_bond_length_angstrom": 1.93, "formation_energy_ev_per_atom": -3.262, "static_dielectric_constant": 14.983, "refractive_index": 1.927, "tauc_gap_ev": 4.497, "bulk_modulus_gpa": 87.333, "shear_modulus_gpa": 51.748, "electronic_dielectric_constant": 3.6, "hse06_gap_between_levels_at_gamma_ev": 4.498, "failures": [], "structure_from_the_learned_potential": {"cubic_cell_side_angstrom": 10.581, "positions_angstrom": {"Al": [[4.987, 5.03, 8.8], [2.256, 0.526, 5.046], [7.289, 5.764, 1.065], [1.107, 1.97, 7.111], [9.553, 2.56, 1.813], [7.542, 3.804, 9.875], [2.888, 6.631, 8.524], [4.961, 0.817, 4.897], [5.597, 7.758, 7.444], [6.282, 2.792, 2.176], [8.734, 9.478, 10.208], [3.687, 8.461, 5.217], [1.031, 6.63, 6.089], [10.01, 5.468, 1.197], [6.641, 6.704, 5.238], [6.145, 8.397, 10.202], [0.311, 4.926, 8.437], [4.91, 5.128, 2.894], [4.361, 2.016, 7.999], [2.783, 8.835, 0.169], [9.47, 1.725, 9.27]], "Hf": [[8.153, 1.363, 4.411], [8.715, 3.895, 6.657], [0.396, 10.344, 2.447], [1.91, 1.522, 9.995], [2.397, 5.244, 0.612], [0.499, 3.601, 4.165], [1.875, 7.529, 3.001], [8.789, 7.597, 7.848]], "Nb": [[1.075, 9.364, 7.938], [5.609, 3.547, 5.712], [5.258, 8.08, 2.367], [8.71, 8.348, 3.082], [7.483, 0.424, 7.221], [3.147, 2.267, 2.239], [5.774, 0.875, 10.495]], "O": [[2.056, 0.847, 1.4], [0.987, 6.15, 1.845], [2.537, 7.2, 10.163], [10.092, 8.915, 9.035], [4.513, 1.945, 6.19], [1.573, 5.837, 7.612], [1.415, 0.097, 6.657], [7.068, 6.849, 7.085], [7.959, 2.115, 2.453], [3.775, 10.163, 5.567], [4.524, 6.431, 7.866], [6.048, 2.28, 4.058], [3.517, 1.256, 3.818], [3.577, 6.173, 2.141], [2.576, 2.251, 8.103], [8.574, 4.664, 0.387], [5.952, 1.112, 8.373], [5.164, 1.224, 1.655], [5.239, 7.846, 5.728], [2.301, 7.341, 5.075], [1.457, 9.96, 4.016], [9.449, 9.534, 1.234], [5.121, 3.69, 7.7], [7.224, 2.53, 6.35], [2.303, 3.187, 0.512], [1.734, 8.891, 1.565], [0.388, 1.148, 8.599], [8.093, 7.479, 4.576], [3.751, 8.554, 3.412], [5.345, 8.814, 8.748], [6.573, 4.62, 2.221], [9.233, 3.101, 4.902], [2.219, 3.586, 3.095], [0.103, 3.46, 7.415], [6.701, 9.05, 2.796], [6.094, 7.075, 0.843], [1.443, 2.163, 5.366], [10.146, 2.006, 0.261], [4.533, 3.563, 1.953], [2.507, 8.236, 7.647], [0.493, 5.122, 10.186], [8.698, 6.731, 1.77], [5.765, 6.618, 3.557], [10.517, 8.074, 3.339], [3.404, 4.999, 9.497], [7.752, 9.22, 7.188], [4.479, 8.982, 0.715], [6.743, 2.502, 0.188], [8.455, 3.042, 8.611], [2.062, 9.992, 9.594], [6.607, 0.226, 5.391], [4.026, 1.349, 9.806], [0.009, 7.953, 6.778], [8.992, 10.202, 3.714], [7.05, 4.912, 5.614], [8.407, 0.364, 9.133], [6.864, 9.945, 0.214], [9.06, 0.91, 6.392], [0.395, 5.323, 5.112], [10.519, 1.668, 3.015], [10.115, 4.119, 2.375], [6.395, 5.084, 9.79], [4.569, 4.519, 4.559], [7.877, 7.954, 9.659], [9.34, 5.597, 7.821]]}}, "structure_relaxed_by_dft": {"cubic_cell_side_angstrom": 10.561, "positions_angstrom": {"Al": [[4.961, 5.008, 8.796], [2.264, 0.513, 5.016], [7.296, 5.774, 1.078], [1.075, 1.911, 7.075], [9.554, 2.563, 1.772], [7.543, 3.837, 9.834], [2.858, 6.598, 8.531], [4.955, 0.808, 4.872], [5.561, 7.737, 7.447], [6.268, 2.799, 2.118], [8.687, 9.47, 10.213], [3.655, 8.437, 5.24], [1.008, 6.588, 6.098], [10.009, 5.484, 1.196], [6.635, 6.698, 5.242], [6.096, 8.384, 10.209], [0.305, 4.882, 8.449], [4.92, 5.129, 2.883], [4.326, 2.004, 7.979], [2.766, 8.801, 0.172], [9.443, 1.721, 9.208]], "Hf": [[8.12, 1.396, 4.359], [8.722, 3.872, 6.616], [0.402, 10.327, 2.433], [1.879, 1.49, 9.961], [2.415, 5.207, 0.66], [0.523, 3.584, 4.119], [1.862, 7.535, 3.023], [8.781, 7.566, 7.874]], "Nb": [[1.052, 9.341, 7.929], [5.586, 3.544, 5.704], [5.23, 8.07, 2.387], [8.686, 8.353, 3.098], [7.484, 0.43, 7.181], [3.193, 2.237, 2.181], [5.818, 0.9, 10.403]], "O": [[2.039, 0.834, 1.392], [1.0, 6.136, 1.873], [2.523, 7.165, 10.167], [10.063, 8.91, 9.055], [4.506, 1.934, 6.168], [1.556, 5.801, 7.615], [1.41, 0.066, 6.616], [7.056, 6.879, 7.084], [7.953, 2.115, 2.413], [3.775, 10.143, 5.564], [4.5, 6.418, 7.878], [6.03, 2.273, 4.019], [3.517, 1.23, 3.785], [3.594, 6.191, 2.153], [2.545, 2.198, 8.069], [8.574, 4.689, 0.368], [5.935, 1.126, 8.349], [5.148, 1.267, 1.608], [5.208, 7.816, 5.731], [2.281, 7.301, 5.091], [1.467, 9.918, 3.998], [9.415, 9.538, 1.253], [5.089, 3.676, 7.682], [7.204, 2.526, 6.283], [2.303, 3.152, 0.495], [1.715, 8.866, 1.559], [0.365, 1.058, 8.56], [8.087, 7.466, 4.582], [3.735, 8.545, 3.438], [5.368, 8.843, 8.719], [6.589, 4.615, 2.227], [9.229, 3.077, 4.855], [2.254, 3.558, 3.067], [0.097, 3.401, 7.45], [6.674, 9.046, 2.826], [6.081, 7.061, 0.867], [1.442, 2.145, 5.337], [10.152, 2.029, 0.208], [4.519, 3.621, 1.888], [2.499, 8.214, 7.658], [0.508, 5.12, 10.189], [8.697, 6.741, 1.77], [5.776, 6.606, 3.566], [10.49, 8.07, 3.353], [3.383, 4.968, 9.493], [7.876, 9.234, 7.144], [4.461, 8.934, 0.711], [6.748, 2.538, 0.176], [8.403, 3.029, 8.566], [2.069, 9.963, 9.581], [6.603, 0.222, 5.376], [4.029, 1.361, 9.785], [0.009, 7.925, 6.791], [8.981, 10.21, 3.728], [7.034, 4.913, 5.626], [8.325, 0.393, 9.171], [6.828, 9.917, 0.267], [9.078, 1.008, 6.458], [0.342, 5.273, 5.148], [10.52, 1.681, 2.976], [10.105, 4.117, 2.355], [6.38, 5.099, 9.761], [4.562, 4.519, 4.541], [7.838, 7.948, 9.66], [9.321, 5.559, 7.81]]}}, "run_times": ["melt and quench on the learned potential PET-MAD-S 1.6 (with VASP's single points, to correct its pressure), 6 runs (101 to 104 atoms): 6,190 to 6,528 s each on 4 vCPUs (AMD EPYC).", "r²SCAN+rVV10 relaxation in VASP, 6 runs (101 to 104 atoms): 344 to 742 s each on 16 vCPUs (AMD EPYC, Intel Xeon).", "r²SCAN response to a field in VASP, 4 runs (101 to 104 atoms): 861 to 2,379 s each on 16 vCPUs (AMD EPYC, Intel Xeon).", "r²SCAN+rVV10 force constants in VASP, 4 runs (101 to 104 atoms): 533 to 749 s each on 16 vCPUs (AMD EPYC, Intel Xeon).", "r²SCAN+rVV10 elastic constants in VASP, 6 runs (101 to 104 atoms): 608 to 1,317 s each on 16 vCPUs (AMD EPYC, Intel Xeon).", "HSE06 levels in VASP, 4 runs (101 to 104 atoms): 174 to 226 s each on 16 vCPUs (AMD EPYC, Intel Xeon).", "r²SCAN optical spectrum in VASP, 4 runs (101 to 104 atoms): 554 to 712 s each on 16 vCPUs (AMD EPYC, Intel Xeon)."]}